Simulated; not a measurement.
{"formula": "V2MoSiO6", "space_group": "P1", "property": "phonon spectrum", "method": {"name": "harmonic phonons by finite displacements in r²SCAN+U", "program": "Our DFT code for the forces and phonopy 4.13 for the dynamical matrices, with our own scripts for the force constants, their interpolation and the sums", "known_error": "In our tests of r²SCAN on magnetic insulators, mostly with a U, the highest optical frequency at Γ, without any longitudinal shift, was typically 1% from the measured one and at worst 35% (17 crystals), and the entropy, which lacks the spins' part, up to 22% too low (4). Those tests had phonopy's usual interpolation, and not this one, which hasn't been tested against measurement. It's least sure for the softest sound waves, which it can make too stiff or too soft, and so for the displacements, above all in layers, chains or molecules."}, "notes": ["The force constants are from frozen waves at 8 distinct wavevectors, on a superlattice that is at least 9 Å across.", "The LO–TO splitting is from Born charges and ε∞ found by perturbation theory in our DFT code with PBEsol+U, on the crystal as relaxed in PBEsol+U, with a U of 4.38 eV on Mo and 2.4 eV on V, so the longitudinal modes and the highest frequency are less sure than the rest.", "The optical frequencies at Γ are without the shift of the longitudinal modes.", "On a superlattice under 10 Å across the displacements may be off by 5% or more, since it has few of the long waves on which they rest.", "The sums over the modes are given whether or not the crystal survives to each temperature, and leave out anharmonicity, thermal expansion and the spins' part.", "The forces are those of its calculated ferrimagnetic order at 0 K.", "An instability between the calculated wavevectors could be missed, as could a weak one to a uniform strain.", "The Debye temperature is that of a Debye spectrum with the same mean frequency, and can lie far from the usual one, which rests on the sound waves.", "Wavevectors q are in the reciprocal axes of the conventional cell.", "The remaining notes are on the crystal's structure and ground state.", "In r²SCAN+U, our DFT code puts Mo₂O₃, of which our lists have no measured sample, 0.2 eV per Mo below a mixture of Mo and MoO₂, with the metal at its fitted energy. VASP, whose U acts on other orbitals, puts it 0.1 eV above. So the energy of a reaction in which trivalent Mo changes its valence is unsure by a few tenths of an eV per Mo, which can bear on the energy above the hull.", "The gap in r²SCAN+U may be too narrow, but a U on Mo or W can also open a gap in a crystal that is really a metal.", "r²SCAN+U can choose the wrong magnetic order, or give one to a crystal that really has none."], "caution": "The crystal's structure or ground state is in some doubt; see the notes after the results.", "values": {"has_imaginary_modes": false, "highest_frequency_cm-1": 764, "optical_frequencies_at_gamma_cm-1": [212, 226, 238, 263, 277, 282, 325, 346, 364, 387, 412, 428, 440, 447, 450, 464, 501, 550, 552, 564, 597, 612, 616, 643, 663, 674, 747], "highest_longitudinal_frequency_at_gamma_cm-1": 760, "frequencies_at_zone_boundary_cm-1": {"q = (1/2, 1/2, 1/2)": [130, 159, 178, 203, 211, 216, 235, 251, 283, 320, 342, 343, 380, 401, 417, 430, 453, 467, 468, 507, 547, 572, 574, 586, 625, 638, 655, 685, 701, 755], "q = (0, 1/2, 1/2)": [133, 158, 179, 196, 207, 219, 242, 259, 276, 324, 331, 356, 394, 402, 410, 435, 448, 469, 482, 507, 560, 570, 572, 575, 617, 640, 658, 680, 709, 752], "q = (1/2, 0, 0)": [135, 159, 180, 189, 204, 225, 228, 246, 283, 322, 341, 360, 386, 407, 414, 433, 438, 480, 494, 505, 551, 571, 576, 592, 606, 642, 649, 680, 709, 753], "q = (1/2, 1/2, 0)": [135, 161, 166, 190, 197, 225, 260, 267, 287, 313, 341, 358, 361, 400, 420, 433, 448, 467, 469, 484, 552, 567, 580, 584, 602, 636, 678, 694, 725, 757], "q = (1/2, 0, 1/2)": [146, 149, 172, 180, 198, 234, 257, 264, 281, 328, 337, 358, 387, 395, 412, 428, 450, 471, 481, 491, 549, 570, 575, 589, 604, 625, 687, 697, 709, 754], "q = (0, 1/2, 0)": [148, 151, 172, 187, 207, 226, 256, 268, 276, 333, 346, 364, 367, 398, 404, 440, 453, 462, 470, 490, 551, 567, 572, 588, 612, 625, 680, 697, 720, 754], "q = (0, 0, 1/2)": [152, 163, 171, 175, 204, 229, 242, 251, 261, 331, 342, 353, 389, 399, 411, 433, 443, 453, 476, 500, 552, 557, 594, 596, 610, 632, 678, 694, 722, 764]}, "dispersion_cm-1": {"(ζ, 0, 0)": {"ζ = 0": [0, 0, 0, 212, 227, 238, 265, 278, 282, 325, 347, 364, 392, 414, 436, 442, 449, 452, 481, 509, 550, 562, 588, 598, 615, 642, 663, 673, 721, 749], "ζ = 1/4*": [90, 94, 169, 198, 217, 224, 244, 257, 277, 331, 353, 354, 385, 414, 427, 441, 442, 463, 490, 497, 550, 569, 580, 595, 615, 633, 667, 683, 710, 753], "ζ = 1/2": [135, 159, 180, 189, 204, 225, 228, 246, 283, 322, 341, 360, 386, 407, 414, 433, 438, 480, 494, 505, 551, 571, 576, 592, 606, 642, 649, 680, 709, 753]}, "(0, ζ, 0)": {"ζ = 0": [0, 0, 0, 213, 227, 238, 264, 277, 282, 325, 347, 364, 387, 414, 435, 441, 448, 459, 480, 507, 550, 554, 580, 597, 612, 641, 663, 674, 726, 747], "ζ = 1/4*": [83, 98, 152, 207, 213, 228, 252, 265, 274, 335, 348, 365, 383, 406, 422, 444, 453, 460, 470, 498, 549, 561, 577, 592, 609, 635, 672, 686, 721, 751], "ζ = 1/2": [148, 151, 172, 187, 207, 226, 256, 268, 276, 333, 346, 364, 367, 398, 404, 440, 453, 462, 470, 490, 551, 567, 572, 588, 612, 625, 680, 697, 720, 754]}, "(0, 0, ζ)": {"ζ = 0": [0, 0, 0, 212, 226, 240, 263, 277, 282, 325, 347, 374, 388, 412, 428, 445, 447, 451, 469, 503, 552, 557, 595, 612, 615, 633, 663, 673, 716, 758], "ζ = 1/4*": [84, 89, 136, 208, 222, 234, 251, 256, 262, 333, 353, 369, 387, 406, 424, 430, 447, 452, 471, 501, 552, 557, 598, 602, 610, 631, 668, 687, 719, 761], "ζ = 1/2": [152, 163, 171, 175, 204, 229, 242, 251, 261, 331, 342, 353, 389, 399, 411, 433, 443, 453, 476, 500, 552, 557, 594, 596, 610, 632, 678, 694, 722, 764]}}, "density_of_states": {"bin_width_cm-1": 40, "percent_of_modes": [0, 0, 1, 4, 6, 9, 7, 2, 8, 6, 9, 9, 5, 4, 10, 6, 4, 6, 4, 0]}, "mean_frequency_cm-1": 425, "mean_frequency_by_element_cm-1": {"V": 284, "Mo": 221, "Si": 468, "O": 499}, "debye_temperature_of_the_mean_frequency_K": 815, "widest_gap_cm-1": 23, "branch_groups": [{"branches": 9, "range_cm-1": [0, 296], "kinetic_energy_percent": {"V": 47, "Mo": 29, "O": 19}}, {"branches": 11, "range_cm-1": [313, 519], "kinetic_energy_percent": {"O": 74, "V": 13, "Si": 10}}, {"branches": 9, "range_cm-1": [542, 731], "kinetic_energy_percent": {"O": 81, "Si": 15}}, {"branches": 1, "range_cm-1": [747, 764], "kinetic_energy_percent": {"O": 92}}], "zero_point_energy_meV_per_atom": 79.0, "vibrational_free_energy_meV_per_atom": {"50 K": 79, "100 K": 78, "200 K": 73, "298 K": 62, "600 K": -7, "1000 K": -151}, "vibrational_entropy_J_per_K_mol_atoms": {"50 K": 0.4, "100 K": 2.2, "200 K": 8.1, "298 K": 14.2, "600 K": 28.5, "1000 K": 40.5}, "isochoric_heat_capacity_J_per_K_mol_atoms": {"50 K": 1.1, "100 K": 4.9, "200 K": 12.7, "298 K": 17.5, "600 K": 22.6, "1000 K": 24.1}, "isochoric_specific_heat_at_298_K_J_per_g_K": 0.544, "mean_on_site_force_constant_N_per_m": {"V": 287, "Mo": 336, "Si": 404, "O": 257}, "rms_displacement_along_one_axis_at_298_K_Å": {"V": 0.058, "Mo": 0.053, "Si": 0.055, "O": 0.065}, "rms_displacement_along_one_axis_at_0_K_Å": {"V": 0.037, "Mo": 0.031, "Si": 0.04, "O": 0.05}, "rms_displacement_by_axis_at_298_K_Å": {"V": {"a": 0.059, "b": 0.058, "c": 0.059}, "Mo": {"a": 0.054, "b": 0.053, "c": 0.051}, "Si": {"a": 0.055, "b": 0.055, "c": 0.055}, "O": {"a": 0.065, "b": 0.064, "c": 0.066}}}, "structure": {"cell": {"a": 4.942, "b": 4.96, "c": 5.446, "alpha": 90.57, "beta": 116.69, "gamma": 118.88}, "sites": [["V", "1a", 0, 0, 0], ["V", "1a", 0.0035, 0.5105, 0.5127], ["Mo", "1a", 0.3901, 0.6945, 0.0889], ["Si", "1a", 0.3893, 0.1927, 0.5858], ["O", "1a", 0.2149, 0.3947, 0.3304], ["O", "1a", 0.2258, 0.286, 0.7771], ["O", "1a", 0.4897, 0.9409, 0.7787], ["O", "1a", 0.5035, 0.1057, 0.3319], ["O", "1a", 0.8311, 0.5415, 0.7751], ["O", "1a", 0.9332, 0.8231, 0.3318]], "relaxed_in": "r²SCAN+U (U = 1 eV on V and 2.7 eV on Mo)", "starting_structure": "a calculated one from the Alexandria database"}, "ground_state": {"method": "r²SCAN+U", "program": "our DFT code", "energy_above_hull_meV_per_atom": 107, "magnetic_order": "ferrimagnetic"}, "notes_on_the_results": {"notes": ["For the interpolation, each force constant, apart from the dipoles' part, which is summed by Ewald's method, is shared among its pair's periodic images, with weights that fall as the seventh power of their distance, and the shares are then adjusted to meet Born and Huang's conditions of rotational invariance and zero stress. That leaves the modes at the superlattice's own wavevectors as they were calculated.", "The zone's boundary is listed only where a wave doubles the cell. The softest mode there has 39% of its kinetic energy on V, 35% on Mo and 22% on O.", "The dispersion's lines are in the reciprocal axes of the conventional cell, and run from Γ up to the wave that doubles the primitive cell. A point with * is interpolated, which is least sure for the lowest branches, and can make a real mode imaginary, or an imaginary one real. At ζ = 0 the longitudinal modes have their shift for that direction. On a superlattice under 10 Å across, a low mode with * can be off by half or more, as one was in our test of HfVGe.", "The remaining notes are on the crystal's structure and ground state.", "The lowest calculated mixture of competing phases rests on the fitted energy of Mo, with which that metal's compounds are usually off by 0.1 eV for each of its atoms, and seldom by over 0.3. Alloys and other metal-rich compounds of Mo are left out in r²SCAN+U, and one of them might lower the mixture."]}, "run_times": {"this_property": ["Our DFT code, r²SCAN+U single point, 280 runs (spin-polarised): from 30 s (10 atoms, 640 k-points) to 2.2 min (20 atoms, 320 k-points) on 16 vCPUs (AMD EPYC), summing to 6.5 h.", "Our DFT code, PBEsol+U single point, 4 runs (10 atoms, spin-polarised): from 8 s (60 k-points, light settings) to 16 s (80 k-points) on 4 vCPUs (AMD EPYC), summing to 48 s.", "Our DFT code, PBEsol+U single point (10 atoms, 480 k-points, spin-polarised): 21 s on 16 vCPUs (AMD EPYC).", "Our DFT code, PBEsol+U search for the lowest filling of the orbitals, 2 runs (10 atoms, 3×3×3 k-mesh, spin-polarised, light settings): 9 to 31 s each on 4 vCPUs (AMD EPYC).", "Our DFT code, PBEsol+U relaxation, 2 runs (10 atoms, spin-polarised): 15 s (448 k-points, 2 steps) and 39 s (210 k-points, 9 steps) on 16 vCPUs (AMD EPYC).", "Our DFT code, PBEsol+U single point with band energies, 3 runs (10 atoms, 448 k-points, spin-polarised): from 16 s (bands at 15 k-points) to 38 s (bands at 658 k-points) on 16 vCPUs (AMD EPYC), summing to 71 s.", "Our DFT code, PBEsol+U DFPT permittivity and Born charges with their ground state (10 atoms, 240 k-points, further k-points of its own for the field's response, spin-polarised): 1.8 min on 16 vCPUs (AMD EPYC).", "phonopy, phonon spectrum and thermal properties from given force constants (10 atoms): 6 s on 4 vCPUs (AMD EPYC).", "phonopy, phonon spectrum and thermal properties from given force constants (10 atoms): 37 s on 1 vCPU (Intel Xeon).", "phonopy, phonon density of states from given force constants (10 atoms): 17 s on 1 vCPU (Intel Xeon).", "phonopy, phonon dispersion from given force constants (10 atoms): 1 s on 1 vCPU (Intel Xeon).", "Together these used 105 vCPU-hours."]}}